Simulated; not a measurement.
{"series": "Wet etching of SiF₃–N(SiH₃)₂, with 4 further water molecules", "what_changes": "the etchant", "about": "These values are gathered from the members' own records, and the series may have further members that aren't given here. A pair of members is compared in the methods that have both. The methods disagree on it if two put it in opposite orders, each by more than any stated margin, and it's otherwise too close to tell if one is within that margin. Signs are counted likewise. A percentage is null where the mean size is within the margin. Agreement between methods doesn't show that they're right.", "quantities": [{"quantity": "the free-energy barrier at 25 °C, in kJ/mol, as the largest rise from the separate reactants, their complex or an intermediate", "methods_and_checks": ["Each cluster is a free molecule, whose name gives the bond that breaks after a dash, or as atoms 1 and 2 of its SMILES, and one step's rate isn't a film's etch rate. The functionals' values are def2-TZVPD single points by PySCF 2.15.1, in SMD water unless another continuum is named, on B3LYP-D4's structures, which a learned potential proposed, and with B3LYP-D4's vibrations. Any CCSD(T) is Psi4 1.11's DLPNO, with MP2's correction to the basis limit and ωB97M-V's solvation. The separate reactants are the cluster alone, and the etchant with its waters, each at 1 mol/L but for water, which is pure. Every method's barrier is along the path whose top is the lowest found by ωB97M-V, though it may start from a minimum beside that path, and every method's highest free energy is on that same path, which needn't be the lowest by the other methods. These calculations missed their check against measurements. ωB97M-V's barriers are 13 kJ/mol (17%) off on average for molecules in water, and order 49 of 53 clearly different pairs rightly, but its differences are about as far off as the measured ones are large. Against films' etch rates it's 27 kJ/mol (30%) off for Si, Ge and their compounds, and 44 (54%) too low for metals' oxides. It orders only 24 of 35 clear pairs of films rightly, and wrongly makes nitride faster than silica in dilute HF, and Ge slower than Si in H₂O₂.", {"for": ["OH⁻", "H₃O⁺ (hydrolysis)"], "about": "Water's own path also runs in such a bath, so a barrier above water's doesn't mean that this etchant slows the step."}, {"for": ["H₃O⁺ (hydrolysis)"], "about": "H₃O⁺ has to stay beside the bond, and one of its own few waters attacks, so its barrier is probably higher than in a bath. "}], "members": [{"member": "water", "note": "Associative.", "ωB97M-V": 31.8, "PBE0-D3(BJ)": 34.1, "r²SCAN-D4": 30.7, "LC-ωPBE-D3(BJ)": 33.7, "ωB97M-V in C-PCM": 41.7}, {"member": "OH⁻", "note": "Associative. Its record lists a doubt.", "ωB97M-V": 81.9, "PBE0-D3(BJ)": 73.5, "r²SCAN-D4": 68.1, "LC-ωPBE-D3(BJ)": 76.7, "ωB97M-V in C-PCM": 82.7}, {"member": "H₃O⁺ (hydrolysis)", "note": "Associative.", "ωB97M-V": 53.9, "PBE0-D3(BJ)": 49.3, "r²SCAN-D4": 45.2, "LC-ωPBE-D3(BJ)": 47.4, "ωB97M-V in C-PCM": 63.1}, {"member": "HF", "note": "Associative. Its record lists a doubt.", "ωB97M-V": 33.9, "PBE0-D3(BJ)": 37.1, "r²SCAN-D4": 32.4, "LC-ωPBE-D3(BJ)": 36.0, "ωB97M-V in C-PCM": 42.5}, {"member": "F⁻", "note": "Associative.", "ωB97M-V": 54.9, "PBE0-D3(BJ)": 51.9, "r²SCAN-D4": 45.5, "LC-ωPBE-D3(BJ)": 55.4, "ωB97M-V in C-PCM": 58.6}, {"member": "HF₂⁻", "note": "Associative.", "ωB97M-V": 31.0, "PBE0-D3(BJ)": 37.9, "r²SCAN-D4": 29.5, "LC-ωPBE-D3(BJ)": 37.3, "ωB97M-V in C-PCM": 34.0}, {"member": "H₃PO₄", "note": "Associative.", "ωB97M-V": 35.3, "PBE0-D3(BJ)": 30.8, "r²SCAN-D4": 30.3, "LC-ωPBE-D3(BJ)": 30.0, "ωB97M-V in C-PCM": 42.7}], "agreement": {"margin": 4.0, "all methods": {"on_each_member's_sign": {"agree": 7, "disagree": 0}, "on_each_pair's_order": {"agree": 14, "disagree": 2, "too_close_to_tell": 5}}, "PBE0-D3(BJ) against ωB97M-V": {"on_each_member's_sign": {"agree": 7, "disagree": 0}, "on_each_pair's_order": {"agree": 14, "disagree": 1, "too_close_to_tell": 6}, "mean_difference": -1.16, "mean_absolute_difference_as_percent_of_the_mean_size": 10.2, "mean_absolute_difference_in_changes_between_members_as_percent_of_their_mean_size": 31.2}, "r²SCAN-D4 against ωB97M-V": {"on_each_member's_sign": {"agree": 7, "disagree": 0}, "on_each_pair's_order": {"agree": 14, "disagree": 0, "too_close_to_tell": 7}, "mean_difference": -5.86, "mean_absolute_difference_as_percent_of_the_mean_size": 12.7, "mean_absolute_difference_in_changes_between_members_as_percent_of_their_mean_size": 27.9}, "LC-ωPBE-D3(BJ) against ωB97M-V": {"on_each_member's_sign": {"agree": 7, "disagree": 0}, "on_each_pair's_order": {"agree": 14, "disagree": 1, "too_close_to_tell": 6}, "mean_difference": -0.886, "mean_absolute_difference_as_percent_of_the_mean_size": 8.6, "mean_absolute_difference_in_changes_between_members_as_percent_of_their_mean_size": 27.5}, "ωB97M-V in C-PCM against ωB97M-V": {"on_each_member's_sign": {"agree": 7, "disagree": 0}, "on_each_pair's_order": {"agree": 15, "disagree": 0, "too_close_to_tell": 6}, "mean_difference": 6.09, "mean_absolute_difference_as_percent_of_the_mean_size": 13.2, "mean_absolute_difference_in_changes_between_members_as_percent_of_their_mean_size": 20.4}}}, {"quantity": "the path's highest free energy above the separate reactants at 25 °C, in kJ/mol", "methods_and_checks": ["Each cluster is a free molecule, whose name gives the bond that breaks after a dash, or as atoms 1 and 2 of its SMILES, and one step's rate isn't a film's etch rate. The functionals' values are def2-TZVPD single points by PySCF 2.15.1, in SMD water unless another continuum is named, on B3LYP-D4's structures, which a learned potential proposed, and with B3LYP-D4's vibrations. Any CCSD(T) is Psi4 1.11's DLPNO, with MP2's correction to the basis limit and ωB97M-V's solvation. The separate reactants are the cluster alone, and the etchant with its waters, each at 1 mol/L but for water, which is pure. Every method's barrier is along the path whose top is the lowest found by ωB97M-V, though it may start from a minimum beside that path, and every method's highest free energy is on that same path, which needn't be the lowest by the other methods. These calculations missed their check against measurements. ωB97M-V's barriers are 13 kJ/mol (17%) off on average for molecules in water, and order 49 of 53 clearly different pairs rightly, but its differences are about as far off as the measured ones are large. Against films' etch rates it's 27 kJ/mol (30%) off for Si, Ge and their compounds, and 44 (54%) too low for metals' oxides. It orders only 24 of 35 clear pairs of films rightly, and wrongly makes nitride faster than silica in dilute HF, and Ge slower than Si in H₂O₂.", {"for": ["OH⁻", "H₃O⁺ (hydrolysis)"], "about": "Water's own path also runs in such a bath, so a barrier above water's doesn't mean that this etchant slows the step."}, {"for": ["H₃O⁺ (hydrolysis)"], "about": "H₃O⁺ has to stay beside the bond, and one of its own few waters attacks, so its barrier is probably higher than in a bath. "}], "members": [{"member": "water", "ωB97M-V": 31.8, "PBE0-D3(BJ)": 34.1, "r²SCAN-D4": 30.7, "LC-ωPBE-D3(BJ)": 33.7, "ωB97M-V in C-PCM": 41.7}, {"member": "OH⁻", "ωB97M-V": 37.7, "PBE0-D3(BJ)": 40.7, "r²SCAN-D4": 34.8, "LC-ωPBE-D3(BJ)": 42.6, "ωB97M-V in C-PCM": 38.0}, {"member": "H₃O⁺ (hydrolysis)", "ωB97M-V": 53.9, "PBE0-D3(BJ)": 49.3, "r²SCAN-D4": 45.2, "LC-ωPBE-D3(BJ)": 47.4, "ωB97M-V in C-PCM": 63.1}, {"member": "HF", "ωB97M-V": 33.9, "PBE0-D3(BJ)": 37.1, "r²SCAN-D4": 32.4, "LC-ωPBE-D3(BJ)": 36.0, "ωB97M-V in C-PCM": 42.5}, {"member": "F⁻", "ωB97M-V": 47.9, "PBE0-D3(BJ)": 51.9, "r²SCAN-D4": 45.5, "LC-ωPBE-D3(BJ)": 55.4, "ωB97M-V in C-PCM": 48.9}, {"member": "HF₂⁻", "ωB97M-V": 31.0, "PBE0-D3(BJ)": 37.9, "r²SCAN-D4": 29.5, "LC-ωPBE-D3(BJ)": 37.3, "ωB97M-V in C-PCM": 34.0}, {"member": "H₃PO₄", "ωB97M-V": 35.3, "PBE0-D3(BJ)": 30.8, "r²SCAN-D4": 24.8, "LC-ωPBE-D3(BJ)": 26.6, "ωB97M-V in C-PCM": 42.7}], "agreement": {"margin": 4.0, "all methods": {"on_each_member's_sign": {"agree": 7, "disagree": 0}, "on_each_pair's_order": {"agree": 10, "disagree": 4, "too_close_to_tell": 7}}, "PBE0-D3(BJ) against ωB97M-V": {"on_each_member's_sign": {"agree": 7, "disagree": 0}, "on_each_pair's_order": {"agree": 11, "disagree": 1, "too_close_to_tell": 9}, "mean_difference": 1.47, "mean_absolute_difference_as_percent_of_the_mean_size": 10.5, "mean_absolute_difference_in_changes_between_members_as_percent_of_their_mean_size": 50.0}, "r²SCAN-D4 against ωB97M-V": {"on_each_member's_sign": {"agree": 7, "disagree": 0}, "on_each_pair's_order": {"agree": 12, "disagree": 1, "too_close_to_tell": 8}, "mean_difference": -4.09, "mean_absolute_difference_as_percent_of_the_mean_size": 10.5, "mean_absolute_difference_in_changes_between_members_as_percent_of_their_mean_size": 42.0}, "LC-ωPBE-D3(BJ) against ωB97M-V": {"on_each_member's_sign": {"agree": 7, "disagree": 0}, "on_each_pair's_order": {"agree": 12, "disagree": 2, "too_close_to_tell": 7}, "mean_difference": 1.07, "mean_absolute_difference_as_percent_of_the_mean_size": 14.0, "mean_absolute_difference_in_changes_between_members_as_percent_of_their_mean_size": 73.7}, "ωB97M-V in C-PCM against ωB97M-V": {"on_each_member's_sign": {"agree": 7, "disagree": 0}, "on_each_pair's_order": {"agree": 12, "disagree": 0, "too_close_to_tell": 9}, "mean_difference": 5.63, "mean_absolute_difference_as_percent_of_the_mean_size": 14.5, "mean_absolute_difference_in_changes_between_members_as_percent_of_their_mean_size": 48.5}}}, {"quantity": "the free energy of the whole reaction with the neutral reagent, between separate molecules with no explicit water at 25 °C, in kJ/mol", "methods_and_checks": ["Each cluster is a free molecule, whose name gives the bond that breaks after a dash, or as atoms 1 and 2 of its SMILES, and one step's rate isn't a film's etch rate. The functionals' values are def2-TZVPD single points by PySCF 2.15.1, in SMD water unless another continuum is named, on B3LYP-D4's structures, which a learned potential proposed, and with B3LYP-D4's vibrations. Any CCSD(T) is Psi4 1.11's DLPNO, with MP2's correction to the basis limit and ωB97M-V's solvation. The separate reactants are the cluster alone, and the etchant with its waters, each at 1 mol/L but for water, which is pure.", "Against eight measured equilibria, ωB97M-V's net reactions are 28 kJ/mol (109%) too favourable for the four in which HF replaces a borate's OH, and 6 (47%) off on average for the rest.", {"for": ["HF"], "about": "Against the NBS tables (Wagman et al., J. Phys. Chem. Ref. Data 11, Suppl. 2, 1982), ωB97M-V in SMD hydrates a lone HF 14 kJ/mol (43%) too weakly, and a water 4 kJ/mol (16%) too strongly, which by itself makes the side with HF too high."}], "members": [{"member": "water", "ωB97M-V": -38.2, "PBE0-D3(BJ)": -36.5, "r²SCAN-D4": -42.2, "LC-ωPBE-D3(BJ)": -33.6, "CCSD(T)": -39.1, "ωB97M-V in C-PCM": -42.2}, {"member": "HF", "ωB97M-V": -50.0, "PBE0-D3(BJ)": -47.3, "r²SCAN-D4": -57.0, "LC-ωPBE-D3(BJ)": -43.2, "CCSD(T)": -53.4, "ωB97M-V in C-PCM": -51.4}, {"member": "H₃PO₄", "ωB97M-V": -13.8, "PBE0-D3(BJ)": -12.5, "r²SCAN-D4": -17.3, "LC-ωPBE-D3(BJ)": -10.6, "CCSD(T)": -16.5, "ωB97M-V in C-PCM": -17.0}], "agreement": {"margin": 4.0, "all methods": {"on_each_member's_sign": {"agree": 3, "disagree": 0}, "on_each_pair's_order": {"agree": 3, "disagree": 0}}, "PBE0-D3(BJ) against ωB97M-V": {"on_each_member's_sign": {"agree": 3, "disagree": 0}, "on_each_pair's_order": {"agree": 3, "disagree": 0}, "mean_difference": 1.9, "mean_absolute_difference_as_percent_of_the_mean_size": 5.6, "mean_absolute_difference_in_changes_between_members_as_percent_of_their_mean_size": 3.9}, "r²SCAN-D4 against ωB97M-V": {"on_each_member's_sign": {"agree": 3, "disagree": 0}, "on_each_pair's_order": {"agree": 3, "disagree": 0}, "mean_difference": -4.83, "mean_absolute_difference_as_percent_of_the_mean_size": 14.2, "mean_absolute_difference_in_changes_between_members_as_percent_of_their_mean_size": 9.7}, "LC-ωPBE-D3(BJ) against ωB97M-V": {"on_each_member's_sign": {"agree": 3, "disagree": 0}, "on_each_pair's_order": {"agree": 3, "disagree": 0}, "mean_difference": 4.87, "mean_absolute_difference_as_percent_of_the_mean_size": 14.3, "mean_absolute_difference_in_changes_between_members_as_percent_of_their_mean_size": 9.9}, "CCSD(T) against ωB97M-V": {"on_each_member's_sign": {"agree": 3, "disagree": 0}, "on_each_pair's_order": {"agree": 3, "disagree": 0}, "mean_difference": -2.33, "mean_absolute_difference_as_percent_of_the_mean_size": 6.9, "mean_absolute_difference_in_changes_between_members_as_percent_of_their_mean_size": 6.9}, "ωB97M-V in C-PCM against ωB97M-V": {"on_each_member's_sign": {"agree": 3, "disagree": 0}, "on_each_pair's_order": {"agree": 3, "disagree": 0}, "mean_difference": -2.87, "mean_absolute_difference_as_percent_of_the_mean_size": 8.4, "mean_absolute_difference_in_changes_between_members_as_percent_of_their_mean_size": 7.2}}}]}